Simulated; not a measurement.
{"formula": "Na3Tl3PuI8", "space_group": "R-3m", "property": "orbital make-up of the electronic states", "method": {"name": "r²SCAN+U (U = 1 eV on Pu), with Löwdin's projections of the states", "program": "dft", "known_error": "We haven't tested it with a U on an f shell, and without a U another choice of orbitals often changes a share by 10 to 60% of itself, and typically moves a centre by 0.1 eV, or by 0.3 for an early metal's d and 0.7 for a metal's p."}, "notes": ["The DFT code projects the states on free atoms' orbitals, made orthogonal by Löwdin's method, and our own script averages over energy, so counts and shares are approximate.", "A shell's centre is the mean energy of the middle 80% of its filled states, over all its element's atoms, and its marks are the means around their 10% and 90% points. Its count includes its share of the bonds, so a formally empty shell has one too.", "Energies are from the valence-band top, and states are counted down to −12 eV, or −17 for Tl 6s, Tl 6p, Pu 6d and I 5p. A shell may have gaps between its marks, so its centre is a mean and needn't be a level. Weight in a distant band can pull a mark far out, and the centre too.", "The U lowers the filled states of the shell that it acts on and raises the empty ones, so these figures depend on its size.", "In reality the 5f states of Pu are much changed by spin–orbit coupling and by correlation, which are left out, so their figures are only a rough guide.", "The shares of the highest filled and the lowest empty state are means over any states that are degenerate with them. Those within 0.3 eV can differ, since a flatter band nearby can outweigh that state.", "The rest of the states lies in shells that aren't named, such as most elements' outer s, or in no orbital, as between the atoms. Most metals' empty p shells aren't projected on, so their neighbours' counts and shares take in part of that weight.", "The d shell of Pu is wide enough to take in part of the neighbours' states, so its weight in the filled states can be too high.", "These states are calculated without spin–orbit coupling, which would split I 5p and Tl 6p, and could mix or swap the make-up of the band edges.", "The remaining notes are on the crystal's structure and ground state.", "The ground state's two gaps alone don't show whether spin–orbit coupling has inverted the bands.", "With spin–orbit coupling a gap in r²SCAN+U is usually too narrow, unless the bands are inverted, so it needn't be nearer the real one than the gap without.", "r²SCAN+U can choose the wrong magnetic order, or give one to a crystal that really has none."], "caution": "The crystal's structure or ground state is in some doubt; see the notes after the results.", "structure": {"cell": {"a": 9.388, "c": 24.274}, "sites": [["Na", "9d", 0.5, 0, 0.5], ["Tl", "9e", 0.5, 0, 0], ["Pu", "3b", 0, 0, 0.5], ["I", "6c", 0, 0, 0.2407], ["I", "18h", 0.167, 0.833, 0.5746]], "relaxed_in": "r²SCAN+U (U = 1 eV on Pu)", "starting_structure": "a calculated one from the Alexandria database"}, "values": {"filled_shells": {"Tl 6s": {"electrons_per_atom": 2.0, "centre_eV": -6.65, "lower_mark_eV": -7.4, "upper_mark_eV": -3.2}, "Tl 6p": {"electrons_per_atom": 0.9, "centre_eV": null, "lower_mark_eV": null, "upper_mark_eV": -3.8}, "Pu 6d": {"electrons_per_atom": 1.4, "centre_eV": null, "lower_mark_eV": null, "upper_mark_eV": -3.7}, "Pu 5f": {"electrons_per_atom": 6.0, "centre_eV": -0.33, "lower_mark_eV": -0.8, "upper_mark_eV": 0.0}, "I 5p": {"electrons_per_atom": 5.4, "centre_eV": -4.1, "lower_mark_eV": -5.1, "upper_mark_eV": -3.4}}, "shares_within_0.3_eV_of_the_valence_band_top_percent": {"Pu 5f": 97, "I 5p": 2, "the rest": 1}, "shares_within_0.3_eV_of_the_conduction_band_bottom_percent": {"Tl 6p": 68, "I 5p": 13, "Pu 5f": 3, "Pu 6d": 1, "the rest": 15}, "shares_of_the_highest_filled_state_percent": {"Pu 5f": 96, "I 5p": 3, "the rest": 1}, "shares_of_the_lowest_empty_state_percent": {"Tl 6p": 72, "I 5p": 13, "Pu 5f": 1, "the rest": 14}, "other_spins_edge_below_the_valence_band_top_eV": 2.66, "other_spins_edge_above_the_conduction_band_bottom_eV": 0.03, "top_and_bottom_have_opposite_spins": true}, "ground_state": {"method": "r²SCAN+U", "program": "dft", "energy_above_hull_meV_per_atom": 18, "magnetic_order": "ferromagnetic", "kind_of_order_is_decided_in_this_method": false}, "notes_on_the_results": {"notes": ["Part of Tl 6p lies far down, among the s bands, which pull its lower mark down to −14.3 eV, and can pull its centre too, which comes out at −5.85 eV, so neither is given as a value.", "Part of Pu 6d lies far down, among the s bands, which pull its lower mark down to −14.3 eV, and can pull its centre too, which comes out at −6.26 eV, so neither is given as a value.", "The remaining notes are on the crystal's structure and ground state.", "The ground state's moments on plutonium are the spins alone, without the orbital moments that spin–orbit coupling brings. The real moments on plutonium, and their order, may be quite different, or they may vanish.", "The magnetic order is undecided, since the lowest states are too close to rank with confidence. The spins lie 9.4 Å or more apart and hardly couple, so they would be paramagnetic at all but the lowest temperatures.", "The electrons with a U may settle in several states, and this is the lowest that a search found in this cell."]}, "run_times": {"this_property": ["r²SCAN+U single point with density of states (15 atoms, 4×4×4 k-mesh, 8×8×8 k-mesh for the density of states, spin-polarised): 94 s on 16 vCPUs (Intel Xeon)."]}}